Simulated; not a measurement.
{"formula": "K4CeSm3S8", "space_group": "R-3m", "property": "effective masses", "method": {"name": "r²SCAN+rVV10 without spin–orbit coupling or phonons, as the bare bands' conductivity masses, averaged over each edge's carriers at 300 K", "program": "Our DFT code and BoltzTraP2 26.3.1", "known_error": "We have no test on magnets or on bands as narrow as its holes', whose masses depend strongly on the functional, and whose real carriers often hop as small polarons."}, "notes": ["A carrier's mass is the harmonic mean over directions.", "The distance to the next band is the least at one k-point, among the states within 0.1 eV of the edge.", "A density-of-states mass is that of one band with both spins which would hold as many carriers.", "Real 4f levels, which are left out, can lie within the gap, and then take the place of a band edge.", "The moments are held in their order, which a real crystal may have lost at 300 K. Another order, even of nearly the same energy, can halve or double a heavy mass.", "Values are capped at 50 mₑ. A heavier mass is only rough, and the interpolation's noise can make it far too light.", "The calculated cell is nearly 4 copies of a smaller one. That folds the bands, so the next band can be the same one, brought from another wavevector.", "The remaining notes are on the crystal's structure and ground state.", "Sm is calculated as trivalent, with its 4f electrons held in the core, so their moment and levels are left out. Its PAW file is pslibrary's, regenerated with an added f projector that was set by agreement with VASP.", "r²SCAN leaves the 4f electron of trivalent Ce at the Fermi level, which can make an insulator a metal. A partly filled 4f shell has several states in r²SCAN, and a calculation can end in one that is up to 0.1 eV per atom above the lowest. Sm's empty 4f level may really lie below the conduction band, and narrow the gap.", "Beside the open 4f shell of trivalent Ce, Eu or Yb, the gap in r²SCAN+rVV10 usually opens at the 4f levels, and was 4 to 8 times too narrow in our tests on five oxides.", "r²SCAN+rVV10 can choose the wrong magnetic order, or give one to a crystal that really has none."], "caution": "Some of these results are doubtful; see the notes after them.", "structure": {"cell": {"a": 8.274, "c": 21.824}, "sites": [["K", "3a", 0, 0, 0], ["K", "9e", 0.5, 0, 0], ["Ce", "3b", 0, 0, 0.5], ["Sm", "9d", 0.5, 0, 0.5], ["S", "6c", 0, 0, 0.236], ["S", "18h", 0.1646, 0.8354, 0.097]], "relaxed_in": "r²SCAN+rVV10", "starting_structure": "a calculated one from the Alexandria database"}, "values": {"electron_mass_mₑ": 0.67, "electron_masses_by_direction_mₑ": {"in the ab plane": 0.62, "along c": 0.78}, "electron_density_of_states_mass_mₑ": 0.87, "effective_density_of_conduction_states_at_300_K_per_cm3": 2.1e+19, "distance_to_the_next_conduction_band_of_its_spin_eV": 0.0, "distance_to_the_conduction_bottom_of_the_other_spin_eV": 0.03, "hole_mass_mₑ": "over 50", "hole_masses_by_direction_mₑ": {"in the ab plane": "over 50", "along c": "over 50"}, "hole_density_of_states_mass_mₑ": 17, "effective_density_of_valence_states_at_300_K_per_cm3": 1.7e+21, "distance_to_the_next_valence_band_of_its_spin_eV": 1.99, "distance_to_the_valence_top_of_the_other_spin_eV": 1.97}, "ground_state": {"method": "r²SCAN+rVV10", "program": "our DFT code", "energy_above_hull_meV_per_atom": 1, "magnetic_order_without_the_4f_moments_of_Sm": "ferromagnetic", "kind_of_order_is_decided_in_this_method": false}, "notes_on_the_results": {"notes": ["Two bands of one spin meet at the conduction bottom, to within 5 meV.", "Holes: 650 mₑ in the ab plane and 6700 along c, with a harmonic mean of 940. Their density-of-states mass, that of one band with both spins which would hold as many carriers as all their valleys do, is 16.5 mₑ. At the edge's own wavevector, the next band of its spin lies 1.99 eV lower. Among the states within 0.1 eV of the edge, that vertical distance is no smaller. The other spin's edge lies about 1.97 eV lower.", "The gap of these bands, 0.66 eV, is well under HSE06's, 2.82, so their edges may be other states than the real ones, or have other shapes.", "The conduction band may be cerium's 4f, which r²SCAN misplaces.", "The remaining notes are on the crystal's structure and ground state.", "The magnetic order is undecided, since the lowest states are too close to rank with confidence. The spins lie 8.3 Å or more apart and hardly couple, so they would be paramagnetic at all but the lowest temperatures."]}, "run_times": {"this_property": ["Our DFT code, r²SCAN+rVV10 single point with band energies, 6 runs (16 atoms, 128 k-points, spin-polarised): from 20 s (bands at 19 k-points) to 1.7 min (bands at 320 k-points) on 16 vCPUs (Intel Xeon), summing to 5.2 min.", "BoltzTraP2, band interpolation and Boltzmann transport (16 atoms, 7 bands, 267 irreducible k-points): 6 s on 4 vCPUs (AMD EPYC).", "Together these used 84 vCPU-minutes."]}}